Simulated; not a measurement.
{"formula": "Tl2Au4S3", "space_group": "Pmmn", "property": "band gap", "method": {"name": "HSE06, without phonons or spin–orbit coupling, but for the values that name the coupling", "program": "dft", "known_error": "In our tests on 56 compounds of Tl, Pb or Bi, HSE06 without spin–orbit coupling missed the measured gap by 0.5 eV on average, and was usually too wide."}, "notes": ["The change that spin–orbit coupling makes to the gap is from HSE06 made self-consistent with it.", "In our tests on 16 gaps under 4 eV, HSE06 with the coupling was 0.2 eV narrower than measured on average, and it can be 1 eV narrower in an ionic crystal."], "caution": "The crystal's structure or ground state is in some doubt; see the notes after the results.", "values": {"band_gap_eV": 1.68, "gap_type": "direct", "valence_top_at": "Γ", "conduction_bottom_at": "Γ", "least_direct_gap_eV": 1.68, "band_gap_with_spin_orbit_eV": 1.4, "least_direct_gap_with_spin_orbit_eV": 1.4}, "measured": ["Measured on Tl2Au4S3 (phase not stated): band gap 1.63 eV (direct)."], "structure": {"origin_choice": 2, "cell": {"a": 7.574, "b": 12.181, "c": 4.804}, "sites": [["Tl", "4f", 0.5257, 0.25, 0.2615], ["Au", "4c", 0, 0, 0], ["Au", "4e", 0.25, 0.0918, 0.5551], ["S", "2a", 0.25, 0.25, 0.8245], ["S", "4e", 0.25, 0.5568, 0.2487]], "relaxed_in": "r²SCAN", "starting_structure": "a measured one from the Crystallography Open Database"}, "ground_state": {"method": "r²SCAN", "program": "dft", "energy_above_hull_meV_per_atom": 0, "band_gap_eV": 1.34, "band_gap_with_spin_orbit_eV": 1.08, "magnetic_order": "none"}, "notes_on_the_results": {"notes": ["The remaining notes are on the crystal's structure and ground state.", "Its volume ends 6% larger than in the measured structure from which it began, which is beyond the usual error."]}, "run_times": {"this_property": ["HSE06 single point with band energies (18 atoms, 54 k-points, bands at 8 k-points): 63 s on 32 vCPUs (AMD EPYC).", "HSE06 single point (18 atoms, 18 k-points): 22 s on 16 vCPUs (AMD EPYC).", "HSE06+SOC single point (18 atoms, 18 k-points): 1.9 min on 32 vCPUs (AMD EPYC).", "Together these used 1.7 vCPU-hours."]}}